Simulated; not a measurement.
{"formula": "SrLaRh5As2", "space_group": "P4/mmm", "property": "plasma frequency and Fermi velocity", "method": {"name": "r²SCAN", "program": "The DFT code and BoltzTraP2 26.3.1", "known_error": "In our tests on 28 metals, its plasma frequencies missed the measured ones by 13% in the median and were mostly too high, most of all in the magnets Fe and FeSn, at 1.7 and 2.6 times the measured."}, "notes": ["BoltzTraP2 interpolated the bands from 126 irreducible k-points. The sums over the Fermi surface are at 300 K, without spin–orbit coupling. The plasma frequency is Drude's, unscreened. All electrons are taken to have one mean free path λ, which isn't calculated. Correlations that make electrons heavier are left out."], "structure": {"cell": {"a": 4.236, "c": 9.269}, "sites": [["Sr", "1a", 0, 0, 0], ["La", "1b", 0, 0, 0.5], ["Rh", "1d", 0.5, 0.5, 0.5], ["Rh", "4i", 0, 0.5, 0.272], ["As", "2h", 0.5, 0.5, 0.1579]], "relaxed_in": "r²SCAN", "starting_structure": "a calculated one from the Alexandria database"}, "values": {"plasma_frequency_eV": 3.78, "rms_fermi_velocity_1e5_m_per_s": 4.63, "resistivity_times_mean_free_path_1e-16_ohm_m2": 18.6, "lowest_plasma_frequency_eV": 3.28, "highest_plasma_frequency_eV": 4.01, "resistivity_times_mean_free_path_along_best_axis_1e-16_ohm_m2": 16.3, "resistivity_times_mean_free_path_along_worst_axis_1e-16_ohm_m2": 26.1}, "ground_state": {"method": "r²SCAN", "program": "dft", "energy_above_hull_meV_per_atom": 33, "magnetic_order": "none"}, "notes_on_the_results": {"notes": ["The plasma frequency is 4.01 eV in the ab plane and 3.28 along c, with a root mean square of 3.78. On their own k-mesh, these sums have 0.47 states per eV and atom at the Fermi level.", "The resistivity times λ is 16.3 × 10⁻¹⁶ Ω m² in the ab plane and 26.1 along c, with a harmonic mean of 18.6."]}, "run_times": {"this_property": ["r²SCAN single point with band energies (9 atoms, 294 k-points, bands at 56 k-points): 15 s on 4 vCPUs (AMD EPYC).", "r²SCAN single point with band energies, 2 runs (9 atoms, 294 k-points): 10 s (bands at 126 k-points) and 18 s (bands at 320 k-points) on 16 vCPUs (AMD EPYC).", "BoltzTraP2, band interpolation and Boltzmann transport, 2 runs (9 atoms, 6 bands): 4 s (56 irreducible k-points) and 5 s (126 irreducible k-points) on 4 vCPUs (Intel Xeon).", "Together these used 9.1 vCPU-minutes."]}}